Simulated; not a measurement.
{"formula": "SiC", "space_group": "P6_3mc", "property": "point defect", "of": {"defect": "W on C's site", "site": ["C", "2b", "1/3", "2/3", 0.4381]}, "method": {"name": "DD-RSH-CAM supercell at one k-point, with the atoms relaxed from where r²SCAN left them after a search in PBEsol, and corrected for its size, with r²SCAN's changes of energy in a larger supercell of 184 atoms", "program": "VASP 6.6.1, with our DFT code for the band gap and the permittivities, and pydefect 0.10.1 for the correction", "known_error": "Only four levels of V to Ni in semiconductors were checked, which were 0.5 eV from measured ones on average and up to 1.2; those tests had no larger supercell, no relaxation in the hybrid and no 4d or 5d guest. This method failed a later check on impurities of many sorts, though it would have passed without the cases in Ge. It missed 6 of 24 measured levels, and we allowed at most a fifth. With each missed one put at a band edge, it was off by 19% of the gap on average, and a guess of mid-gap by 28%. That leaves out 82 more, which it hadn't settled or hadn't been run for. Of the 17 in hosts other than Ge it missed 3, and was off by 14%, against that guess's 25%."}, "notes": ["Where W has a partly filled d or f shell, its levels are less sure, since its starting structures and spins come from semilocal functionals, and a hybrid too can misplace such a shell.", "No charge more positive than +3 was calculated, though it may reach one, so a level may be missing. Each charge's spin was chosen at a k-point that splits degenerate levels, and in PBEsol unless another came close there, so a higher one may be the true one. Only the nearest neighbours are listed, so longer bonds may be left out. An element's sites are numbered in the order in which the structure lists them.", "Spin–orbit coupling is left out, though it is strong in the 5d shell of W, so any level or spin that involves that shell is less sure.", "The remaining notes are on the crystal's structure and ground state.", "A crystal with this formula and space group has been made, but this one began from another, predicted structure, and needn't have the same arrangement of atoms.", "The gap in r²SCAN is typically 20 to 30% too narrow, by our tests."], "values": {"host_band_gap_eV": 3.36, "stable_charges": [3, 2, 1, 0, -1], "further_charges_may_be_stable": true, "transition_levels": [{"charges": "+3/+2", "above_valence_band_eV": 0.71, "below_conduction_band_eV": 2.64}, {"charges": "+2/+1", "above_valence_band_eV": 1.39, "below_conduction_band_eV": 1.96}, {"charges": "+1/0", "above_valence_band_eV": 1.89, "below_conduction_band_eV": 1.47}, {"charges": "0/-1", "above_valence_band_eV": 3.13, "below_conduction_band_eV": 0.23}], "capture_of_a_carrier": {"charge_before": 0, "captures": "hole", "zero_phonon_line_eV": 1.89, "relaxation_energy_eV": 0.24, "mean_phonon_energy_meV": 86, "huang_rhys_factor": 2.8, "classical_barrier_to_nonradiative_capture_eV": 2.8, "emission_peak_if_radiative_eV": 1.65, "emission_width_at_300_K_eV": 0.35}}, "measured": ["Measured on SiC (4H, P63mc): defect level below the conduction band 1.45 eV (for W, deep donor (+/0), approximate optical photoionization threshold, photo-induced absorption threshold)."], "structure": {"cell": {"a": 3.078, "c": 10.076}, "sites": [["Si", "2a", 0, 0, 0], ["Si", "2b", "1/3", "2/3", 0.2501], ["C", "2a", 0, 0, 0.1874], ["C", "2b", "1/3", "2/3", 0.4381]], "relaxed_in": "r²SCAN", "starting_structure": "a calculated one from the Alexandria database"}, "ground_state": {"method": "r²SCAN", "program": "our DFT code", "energy_above_hull_meV_per_atom": 0, "magnetic_order": "none"}, "notes_on_the_results": {"notes": ["Charges from +3 to −2 were calculated, in a supercell of 96 atoms whose images lie 10.1 Å apart. There, at one mean-value k-point, away from Γ, VASP relaxed 52 defect structures with PBEsol, and then, with r²SCAN, the best at each charge that the defect held. A relaxation stops, often at its first step in the second functional, once it is predicted to gain under 4 meV more in the first or 8 meV in the second, and that gain is counted. One that runs out of steps may have up to 50 meV left. The size correction (after Kumagai and Oba) uses a static permittivity of 9.8 to 10.4 by axis. Each of two sites of C had its own search through the charges. The numbers here are for the site C2, on which the defect costs least in r²SCAN, to within 0.05 eV, at a charge of 0.", "VASP then relaxed the perfect cell and six of the defect's structures in DD-RSH-CAM, on the same lattice. The perfect cell's atoms hardly moved. The valence-band top is the perfect cell's highest level, moved by r²SCAN's step from its k-point to the true top, and the gap of 3.4 eV is DD-RSH-CAM's by our DFT code. DD-RSH-CAM's share of exact exchange falls from 100% at short range to 15% at long range, which is the inverse of the crystal's electronic permittivity, and is half way between at 0.3 Å.", "With r²SCAN, VASP also relaxed the states that are stable or nearly so in a larger supercell, of 184 atoms whose images lie 13.0 Å apart, and corrected them likewise. That changed their energies by −0.05 eV at +3, +0.01 eV at +2, −0.02 eV at +1, +0.06 eV at 0, +0.05 eV at −1 and +0.03 eV at −2. DD-RSH-CAM wasn't run in that cell, and its energies at those charges are given the same changes.", "As the Fermi level rises through the gap, the defect's charge goes from +3 to +2, then +1, then 0, then −1. (+3/+2) lies 0.71 eV above the valence-band top and 2.64 eV below the conduction-band bottom. (+2/+1) lies 1.39 eV above the valence-band top and 1.96 eV below the conduction-band bottom. (+1/0) lies 1.89 eV above the valence-band top and 1.47 eV below the conduction-band bottom. (0/−1) lies 3.13 eV above the valence-band top and 0.23 eV below the conduction-band bottom.", "Counting from the valence-band top, the study from r²SCAN's energies, in HSE06's gap of 3.1 eV, has (+3/+2) at 0.72 eV; (+2/+1) at 1.31 eV; (+1/0) at 1.88 eV; (0/−1) at 3.00 eV. That puts (+3/+2) 2.42 eV, (+2/+1) 1.83 eV, (+1/0) 1.26 eV and (0/−1) 0.14 eV below HSE06's conduction-band bottom.", "At a charge of +2, it has 5 Si at 2.21 to 2.48 Å and 4 C at 2.21 to 2.39 Å, where C had 4 Si at 1.89 Å (of which 1 Si is now 3.34 Å away), and lies 1.5 Å off the site. At a charge of +1, with one unpaired electron and 82% of the atoms' spin on one W, it has 5 Si at 2.23 to 2.72 Å and 4 C at 2.31 to 2.56 Å, where C had 4 Si at 1.89 Å (of which 1 Si is now 2.73 Å away), and lies 1.1 Å off the site. At a charge of +3, with one unpaired electron and 78% of the atoms' spin on one W, it has 4 C at 2.16 to 2.38 Å and 5 Si at 2.24 to 2.46 Å, where C had 4 Si at 1.89 Å (of which 1 Si is now 3.50 Å away), and lies 1.6 Å off the site. At a charge of 0, it has 4 Si at 2.21 to 2.64 Å and 4 C at 2.33 to 2.59 Å, where C had 4 Si at 1.89 Å, and lies 1.1 Å off the site. At a charge of −1, with one unpaired electron and 44% of the atoms' spin on one Si and one W, it has 6 Si at 2.24 to 2.70 Å and 4 C at 2.36 to 2.53 Å, where C had 4 Si at 1.89 Å, and lies 1.1 Å off the site.", "The defect's own relaxation in DD-RSH-CAM gained 0.02 eV at +3, 0.01 eV at +2, 0.02 eV at +1, 0.01 eV at 0, 0.01 eV at −1 and 0.02 eV at −2.", "At a charge of 0 the defect can capture a hole from the valence-band top, which frees 1.89 eV. The atoms then move, by 0.7 amu^½ Å in mass-weighted distance, and give 0.24 eV to phonons, so the emission peaks at 1.65 eV. Of that relaxation, 0.10 eV is the correction for the cell's size, mostly for the ions' polarisation beyond it. The motion and its forces are only those within the cell. By the forces that set off that motion, the phonons' mean energy is 86 meV, and so the Huang–Rhys factor is 2.8. That makes the band 0.34 eV wide at half its height in the cold, and 0.35 eV at 300 K. The two states' parabolas cross 2.8 eV up, which is the classical barrier to capture without light. Any error in DD-RSH-CAM's gap passes into these energies. Stiff modes rule the phonons' mean energy, so the Huang–Rhys factor is a lower bound. This isn't the light of a transition within W's own d or f shells, which wasn't calculated. This hybrid's light wasn't checked against measurement.", "The levels on the other site are only for information, and are from r²SCAN's energies in the first supercell, counted from HSE06's valence-band top. On C1 it costs 0.14 eV less in mid-gap, and has (+2/+1) at 1.47 eV; (+1/0) at 2.09 eV; (0/−1) at 2.89 eV.", "The functionals r²SCAN, HSE06 and DD-RSH-CAM agree that this defect can turn positive (a donor level) or negative (an acceptor level), and that it is stable at a charge of +3, +2, +1, 0 and −1. A level counts here however deep it is, and needn't dope the crystal. Further charges may be stable in each. Of the levels that can be compared, (+3/+2) differs most: r²SCAN, HSE06 and DD-RSH-CAM put it 23%, 18% and 21% of the way up their gaps, and differ by 5% of the gap. These results aren't independent: each hybrid starts from r²SCAN's structures and spins and tries no other charge, and r²SCAN takes HSE06's band edges.", "Across a series of dopants on C's site in this crystal, r²SCAN, HSE06 and DD-RSH-CAM mostly agree on the trend of the levels that all three give as values. Among 26 dopants, 612 pairs of those levels have the same charges and lie at least 5% of the gap apart in some functional, and all three put 551 of these pairs in the same order. That leaves out any level that one of them doesn't settle, on which they may agree less. On whether a dopant can turn positive, negative, both or neither anywhere in the gap, they agree for 20 of the 24 whose stable charges all three give."]}, "run_times": {"this_property": ["Our DFT code, r²SCAN DFPT permittivity and Born charges with their ground state (8 atoms, 192 k-points, further k-points of its own for the field's response): 10 s on 4 vCPUs (AMD EPYC).", "Our DFT code, RPA@r²SCAN dielectric matrix at one q-point with its ground state (8 atoms, 9 k-points, 742 empty bands, 150 eV screening cutoff): 9 s on 4 vCPUs (AMD EPYC).", "Our DFT code, DD-RSH-CAM single point (8 atoms, 192 k-points): 10 s on 16 vCPUs (AMD EPYC).", "Our DFT code, DD-RSH-CAM's screened stand-in single point with band energies (8 atoms, 192 k-points, bands at 2 k-points): 21 s on 16 vCPUs (AMD EPYC).", "Our DFT code, r²SCAN single point (8 atoms, 192 k-points): 10 s on 4 vCPUs (Intel Xeon).", "Our DFT code, HSE06 single point with band energies (8 atoms, 192 k-points, bands at 2 k-points): 10 s on 16 vCPUs (Intel Xeon).", "Our DFT code, r²SCAN single point with band energies (8 atoms, 300 k-points, bands at 4 k-points): 7 s on 4 vCPUs (Intel Xeon).", "Our DFT code, r²SCAN DFPT Γ-point phonons, permittivity and Born charges with their ground state (8 atoms, 192 k-points, further k-points of its own for the field's response): 13 s on 16 vCPUs (Intel Xeon).", "pydefect, finite-size charge corrections, 60 runs: 2 to 3 s each on 4 vCPUs, summing to 2.0 min.", "Its runs, timed or not, include those on the perfect crystal, and the semilocal search for the defect's structures."]}}